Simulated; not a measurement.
{"what": "The passage of one Cd atom through graphene with a four-atom hole (one C and its three neighbours).", "series": ["Metals through graphene with a four-atom hole (one C and its three neighbours) (the metal changes)", "Cd through openings in graphene (the opening changes)"], "method": "Plane-wave PAW DFT in our DFT code, with a smooth cutoff about 390 eV, Gaussian smearing of 0.05 eV, a dipole correction and a search for lower electronic states at each minimum and top. Structures, and every value that names no other method, are from r²SCAN+rVV10 on a shifted 2×2 k-mesh, at its own lattice constant. The values of HSE06+rVV10, rev-vdW-DF2, RPBE are single points at those structures, and not their own minima or saddles. HSE06's rVV10 has our DFT code's own fitted damping. RPBE has no dispersion. Each value under energies includes the change that r²SCAN+rVV10 gave on a shifted 4×4 k-mesh. The periodic cell is neutral, with one guest, and the sheet free-standing, with no substrate, metal film or field. Energies are static, with no zero-point or thermal terms, and with collinear spin and no spin–orbit coupling.", "search": "The learned potential PET-MAD-S 1.6 proposed the structures: it dropped the atom on up to ten spots of each face (or of one, where they're alike) and put it at 16 random places in the sheet, all within 3.0 Å of the defect's middle, and relaxed 5 ways through, of which 1 had its minima relaxed in DFT. The minima and tops given here were then relaxed in r²SCAN+rVV10, with every atom free and the cell fixed, the tops by a climbing elastic band. The atom was also dropped into the widest channel in r²SCAN+rVV10 itself. The path is the lowest over all those hops, which may be joined through copies by symmetry. Hops that looked far lower than the highest weren't climbed. No path was tried on which the atom stays behind in place of one of the sheet's, so a lower route may exist. The landings and the path were chosen on the coarser k-mesh. In choosing the deepest minimum, one more within 0.15 eV of the lowest was also compared on the finer one.", "lab_check": "The barriers are unchecked, as we found no measured one for a metal's passage through a known opening. Against related measurements, mostly on supported sheets or bulk crystals, r²SCAN+rVV10 missed two of our marks. Taking a top under the free atom's energy plus 0.3 eV as passable, it gave 4 of 5 reported outcomes (3 of them inferred with DFT's help), but not the only one that was blocked, Au at bilayer silica. For K on graphene it gave a binding 46% (0.46 eV) stronger, and a height just over 7% lower, than those on graphite, against marks of 25% and 7%. It met our marks on 6 bond lengths in graphene's holes (1.2% off on average; 4 are EXAFS fits of N-doped carbon powders) and on adatoms' sites and magnetism (5 of 6 right, but not Co's site).", "known_errors": "The search can miss a lower path or minimum. A second one, with other random starts and twice the effort, moved 5 of 58 random cases' barriers by over 0.1 eV: one down by 0.4 eV (53%), and four up by 8 to 14%. Another learned potential led DFT to a barrier over 0.1 eV lower in 2 of 27 (by 4 to 5%), and to such a deeper minimum in 1 of 28 (by 7% of its binding). Cells about twice as large moved 10 barriers by 0.05 eV on average (1.5% of their mean, but 45% of the smallest), and their binding energies by up to 7%, though the cases that depend most on the k-mesh weren't among them. In 4 cases VASP, on the same structures, differed by up to 0.02 eV in the barrier (at most 8%) and up to 0.13 eV in the binding energy (29% of that one).", "definitions": "A minimum counts if the guest has pulled none of the sheet's atoms from its place and lies within 3.8 Å of the defect's axis, or else only where no other was found. A landing is the lowest such one that an atom dropped from that side relaxed into, which can lie within the sheet, or at which the proposed paths stopped at over 0.5 Å from the middle on that side, if the way from there has the same top. A barrier is the path's top over that landing, so it leaves out the energy to get away again afterwards. The binding energy is the free atom's and the empty sheet's, less that of the deepest minimum that counts, which needn't lie on the path. A height is over the sheet's middle plane, as that lies about the atom. The solid metal is hcp Cd.", "doubts": ["Some of these results are doubtful; see the notes after them."], "empty_sheet": {"cell": "C68", "unstrained_lattice_constant_A": 2.455, "faces_are_alike": true, "widest_straight_channel_radius_to_the_nuclei_A": 2.25, "buckling_A": 0.0, "cell_moment_muB": {"r²SCAN+rVV10": 1.0, "HSE06+rVV10": 1.0, "rev-vdW-DF2": 0.0, "RPBE": 0.0}, "about_the_moments": "On the finer k-mesh r²SCAN+rVV10 gives the cell 1.23 μB, so these moments, and the splitting of any levels, come partly from the coarser one.", "work_function_of_the_upper_face_eV": 4.83, "about": "This is the lowest form that was found from starts near the plain cut. One whose atoms have hopped to other sites could be lower.", "largest_move_as_the_opening_relaxed_A": 0.43}, "free_atom_moment_muB": {"r²SCAN+rVV10": 0.0, "HSE06+rVV10": 0.0, "rev-vdW-DF2": 0.0, "RPBE": 0.0}, "energies": {"barrier_from_above_eV": {"r²SCAN+rVV10": 1.22, "HSE06+rVV10": 1.33, "rev-vdW-DF2": 1.96, "RPBE": 2.46}, "binding_energy_eV": {"r²SCAN+rVV10": 0.2, "HSE06+rVV10": 0.19, "rev-vdW-DF2": 0.15, "RPBE": -0.14}, "top_over_the_free_atom_eV": {"r²SCAN+rVV10": 1.02, "HSE06+rVV10": 1.15, "rev-vdW-DF2": 1.81, "RPBE": 2.61}, "deepest_minimum_over_the_solid_metal_eV": {"r²SCAN+rVV10": 1.13}, "top_over_the_solid_metal_eV": {"r²SCAN+rVV10": 2.34}, "deepest_minimum_over_an_adatom_on_the_perfect_sheet_eV": {"r²SCAN+rVV10": -0.03, "HSE06+rVV10": -0.01, "rev-vdW-DF2": -0.01, "RPBE": 0.03}, "top_over_an_adatom_on_the_perfect_sheet_eV": {"r²SCAN+rVV10": 1.19, "HSE06+rVV10": 1.32, "rev-vdW-DF2": 1.95, "RPBE": 2.49}}, "agreement": {"barrier_from_above": "The 4 functionals span 1.24 eV (102% of r²SCAN+rVV10's value), and agree on the sign.", "binding_energy": "The 4 functionals span 0.34 eV (170% of r²SCAN+rVV10's value), and differ in sign.", "top_over_the_free_atom": "The 4 functionals span 1.59 eV (156% of r²SCAN+rVV10's value), and agree on the sign."}, "rates": {"about": "log₁₀ of the passages a second of an atom at the upper landing, by Arrhenius's law with an assumed, and not calculated, attempt frequency of 10¹³ per second. It leaves out getting away on the far side, and the atom's leaving by easier ways.", "at_100_C": {"r²SCAN+rVV10": -3.5, "HSE06+rVV10": -5.0, "rev-vdW-DF2": -13.5, "RPBE": -20.2, "spread_in_decades": 16.7}, "at_400_C": {"r²SCAN+rVV10": 3.9, "HSE06+rVV10": 3.0, "rev-vdW-DF2": -1.7, "RPBE": -5.4, "spread_in_decades": 9.3}}, "landing_from_above": {"height_A": 2.95, "nearest_neighbours_A": {"C": [3.71, 3.71, 3.71, 3.71, 3.72, 3.72, 3.81, 3.81, 3.82]}, "guest_hirshfeld_moment_muB": 0.01, "guest_bader_charge_e": 0.04, "largest_move_of_a_sheet_atom_A": 0.01, "cell_moment_muB": {"r²SCAN+rVV10": 0.99, "HSE06+rVV10": 1.0, "rev-vdW-DF2": 0.0, "RPBE": 0.0}, "work_function_of_the_upper_face_eV": 4.95}, "top_of_the_path": {"height_A": 0.84, "nearest_neighbours_A": {"C": [2.21, 2.34]}, "guest_hirshfeld_moment_muB": 0.09, "guest_bader_charge_e": 0.99, "sheet_bonds_opened": ["C–C from 1.73 to 2.60 Å"], "largest_move_of_a_sheet_atom_A": 0.53, "cell_moment_muB": {"r²SCAN+rVV10": 0.0, "HSE06+rVV10": 0.0, "rev-vdW-DF2": 0.0, "RPBE": 0.0}, "work_function_of_the_upper_face_eV": 4.26, "energy_of_bending_the_sheet_alone_eV": 1.91}, "path": {"about": "From above to below, in r²SCAN+rVV10, without the finer mesh. Energies count from the landing from above, and the images' include the smearing's entropy.", "steps": [{"minimum_eV": 0.0, "height_A": 2.95, "nearest_neighbours_A": {"C": [3.71, 3.71, 3.71, 3.71, 3.72, 3.72, 3.81, 3.81, 3.82]}}, {"hop": "climbed", "top_eV": 1.21, "images_height_A": [2.95, 1.88, 0.84, 0.25, -0.0, -0.0, -0.57, -1.7, -2.95], "images_eV": [0.0, 0.36, 1.21, 0.98, 0.92, 0.83, 1.13, 0.55, 0.0], "images_cell_moment_muB": [1.0, 1.0, 0.0, 0.0, 4.0, 4.0, 0.0, 1.0, 1.0], "its_dips_relaxed": [{"minimum_eV": 0.83, "height_A": 0.01, "nearest_neighbours_A": {"C": [2.31, 2.31, 2.39, 2.4]}}]}, {"minimum_eV": 0.0, "height_A": -2.95, "nearest_neighbours_A": {"C": [3.71, 3.71, 3.71, 3.71, 3.72, 3.72, 3.81, 3.81, 3.82]}}], "crosses_this_far_from_the_axis_A": 0.2}, "structures": {"about": "Cartesian positions in Å, from r²SCAN+rVV10, of the guest and of 24 of the sheet's atoms about its way.", "cell": [[14.728, 0.0, 0.0], [-7.364, 12.755, 0.0], [0.0, 0.0, 14.0]], "empty": ["C -0.87 2.08 0.00", "C -1.16 3.49 0.00", "C 2.44 -4.18 0.00", "C 1.37 -1.79 0.00", "C 2.44 -2.75 0.00", "C 2.23 -0.29 0.00", "C 3.61 -0.74 0.00", "C 0.87 2.08 0.00", "C 2.08 1.20 0.00", "C 0.00 4.28 0.00", "C 1.16 3.49 0.00", "C 3.71 -2.14 0.00", "C 4.84 -0.02 0.00", "C 3.50 2.02 0.00", "C 2.41 4.20 0.00", "C -3.61 -0.74 0.00", "C -3.71 -2.14 0.00", "C -2.44 -2.76 0.00", "C -2.24 -0.28 0.00", "C -3.50 2.02 0.00", "C -2.09 1.21 0.00", "C 0.00 -4.04 0.00", "C -1.37 -1.79 0.00", "C 0.00 -2.41 0.00"], "landing_from_above": ["Cd 0.00 0.00 2.95", "C -0.87 2.08 0.00", "C -1.16 3.49 0.00", "C 2.44 -4.18 0.00", "C 1.37 -1.79 0.00", "C 2.45 -2.75 0.00", "C 2.23 -0.29 0.00", "C 3.61 -0.74 0.00", "C 0.87 2.08 0.00", "C 2.09 1.21 -0.01", "C 0.00 4.28 0.00", "C 1.16 3.50 0.00", "C 3.71 -2.14 0.00", "C 4.84 -0.02 0.00", "C 3.50 2.02 0.00", "C 2.41 4.20 0.00", "C -3.61 -0.74 0.00", "C -3.71 -2.14 0.00", "C -2.44 -2.76 0.00", "C -2.24 -0.28 0.00", "C -3.50 2.02 0.00", "C -2.09 1.21 -0.01", "C 0.00 -4.04 0.00", "C -1.37 -1.79 0.00", "C 0.00 -2.41 -0.01"], "top_of_the_path": ["Cd 0.45 -0.03 0.82", "C -0.95 2.08 0.01", "C -1.15 3.50 0.09", "C 2.42 -4.21 0.16", "C 1.15 -2.08 0.37", "C 2.39 -2.77 0.23", "C 2.48 0.04 -0.33", "C 3.65 -0.68 -0.12", "C 1.06 2.17 -0.13", "C 2.34 1.42 -0.23", "C 0.01 4.29 0.08", "C 1.20 3.56 0.00", "C 3.64 -2.10 0.08", "C 4.90 0.02 -0.11", "C 3.63 2.14 -0.16", "C 2.44 4.26 -0.03", "C -3.63 -0.77 -0.03", "C -3.75 -2.17 -0.04", "C -2.51 -2.82 -0.03", "C -2.29 -0.27 -0.01", "C -3.51 2.01 -0.02", "C -2.15 1.20 -0.02", "C -0.05 -4.17 0.02", "C -1.40 -1.97 0.03", "C -0.11 -2.68 0.10"]}, "notes_on_the_results": {"doubts": ["The program couldn't confirm that the top is a first-order saddle."]}, "run_times": ["relaxation with r²SCAN+rVV10 in our DFT code (2 atoms): 4 s on 8 vCPUs (AMD EPYC).", "starting structures, relaxed by the learned potential PET-MAD-S 1.6 (68 atoms): 57 s on 4 vCPUs (AMD EPYC).", "r²SCAN+rVV10 relaxations in our DFT code, with searches for lower electronic states, 24 runs (68 to 69 atoms): 73 to 236 s each on 16 vCPUs (AMD EPYC).", "a search for resting places and paths, by the learned potential PET-MAD-S 1.6 (69 atoms): 268 s on 8 vCPUs (Intel Xeon).", "r²SCAN+rVV10 climbing elastic band in our DFT code, with a search for lower electronic states at its top (69 atoms): 2,012 s on 16 vCPUs (AMD EPYC).", "single points in our DFT code, with searches for lower electronic states, by r²SCAN+rVV10, rev-vdW-DF2, RPBE, 5 runs (1 to 69 atoms): 16 to 325 s each on 16 vCPUs (AMD EPYC, Intel Xeon 6975P-C).", "HSE06+rVV10 single point in our DFT code, started from r²SCAN+rVV10's, with searches for lower electronic states, 3 runs (68 to 69 atoms): 19 to 44 s each on one H200.", "single points in our DFT code, with searches for lower electronic states, by r²SCAN+rVV10 (68 atoms): 113 s on 16 vCPUs (AMD EPYC).", "HSE06+rVV10 single point in our DFT code, started from r²SCAN+rVV10's, with searches for lower electronic states (1 atoms): 13 s on one H100.", "r²SCAN+rVV10 relaxation of the solid metal in our DFT code (2 atoms): 7 s on 8 vCPUs (AMD EPYC)."]}